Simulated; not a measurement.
{"formula": "Y2AgZn4Ga3", "space_group": "P-4m2", "property": "optical response and colour of a metal", "method": {"name": "r²SCAN", "program": "dft", "known_error": "In our tests on 21 metals, its reflectance near 633 nm missed the measured one by 4 percentage points in the median, but by 19 to 28 in copper, TiN and AuAl₂, and in an earlier test by 38 in VN."}, "notes": ["The spectrum is that of independent particles, without local fields or spin–orbit coupling. The free electrons' damping isn't calculated, but taken as 0.1 eV. The transitions between bands are smeared by 0.1 eV, and their lifetimes, which would smooth peaks and dips, are left out.", "A reflectance is a flat surface's at normal incidence, and the colour is that of its mirror reflection in daylight. They and ε are means over polarisations. The film is free-standing and has that mean ε, and the sunlight is AM1.5G. The sphere is far smaller than the wavelength, and a value for a range is a mean over photon energy. The dip is the lowest clear local minimum from 390 to 750 nm, and its place is only rough.", "The lowest plasmon is taken as the first energy at which ε₁ rises through zero with an ε₂ under 2, or under 5 if that zero is sharp. The strongest peak of energy loss can lie far higher. Over 8 eV ε₁ often grazes zero, so the plasmon can be many eV wide, and another zero could have counted. Its energy hasn't been tested against measurement."], "values": {"unscreened_plasma_energy_of_free_electrons_eV": 5.13, "least_unscreened_plasma_energy_over_polarisations_eV": 4.93, "polarisation_of_plasmon_and_onset": "none, as they are those of the mean ε", "lowest_plasmon_eV": 13.36, "interband_onset_eV": null, "reflectance_percent": {"450 nm": 50, "550 nm": 50, "633 nm": 51, "650 nm": 53}, "permittivity_at_633_nm": {"ε1": -0.95, "ε2": 16}, "dip_in_reflectance": {"wavelength_nm": 470, "reflectance_percent": 50}, "interband_ε2": {"0.5 eV": 68, "0.75 eV": 42, "1 eV": 25, "1.25 eV": 19, "1.5 eV": 18, "2 eV": 16, "3 eV": 15, "5 eV": 7.8}, "plasmonic_quality_−ε1/ε2_at_633_nm": 0.06, "colour_CIELAB": {"L*": 76, "a*": 0, "b*": 0, "C*": 0}, "sunlight_absorbed_by_an_opaque_piece_percent": 39, "daylight_through_a_10_nm_film_percent": 26, "width_of_hyperbolic_range_eV": 0.0, "absorption_of_a_small_sphere_in_water_um2_per_um3": {"400 to 700 nm": 16, "700 to 1350 nm": 6.2}, "mean_interband_ε2_from_800_to_2500_nm": 31}, "structure": {"cell": {"a": 4.145, "c": 10.632}, "sites": [["Y", "2g", 0, 0.5, 0.2557], ["Ag", "1a", 0, 0, 0], ["Zn", "1c", 0.5, 0.5, 0.5], ["Zn", "1d", 0, 0, 0.5], ["Zn", "2g", 0, 0.5, 0.8599], ["Ga", "1b", 0.5, 0.5, 0], ["Ga", "2g", 0, 0.5, 0.6359]], "relaxed_in": "r²SCAN", "starting_structure": "a calculated one from the Alexandria database"}, "ground_state": {"method": "r²SCAN", "program": "dft", "energy_above_hull_meV_per_atom": 33, "magnetic_order": "none"}, "notes_on_the_results": {"notes": ["The free electrons' plasma energy is 5.13 eV (5.2 across c and 4.9 along c). The mean ε₁ first rises through zero at 2.03 eV, but with an ε₂ of 16 that is too damped to count as a plasmon. The lowest zero that is sharp, or has little loss, is the plasmon at 13.36 eV.", "The mean ε₂ of the transitions between bands is already over 1 at 0.3 eV, the lowest energy that is looked at, so no onset is given. A clear window, in which it stays under 1 just above the plasmon, is looked for only where the plasmon lies under 5 eV.", "The absorption of a small sphere of it in water has no strong, clear peak between 0.5 and 5 eV, but rises to 64 μm² per μm³ by 5 eV. The sphere's plasmon needs ε₁ near −3.5 and a small ε₂.", "From 1.97 eV to 2.39 eV, ε₁ is negative for one polarisation and positive for another, and that is the widest of several such stretches. But to count as hyperbolic it has to be larger in size than ε₂ in both, and no such range is 0.05 eV wide. Within that stretch it comes nearest at 2.10 eV, where ε is 1.2 + 17i across c and −0.96 + 14i along c."]}, "run_times": {"this_property": ["r²SCAN single point with independent-particle optics (10 atoms, 324 k-points, 162-point k-mesh for the optics, 130 bands, k·p interpolation between the k-points): 1.9 min on 4 vCPUs (AMD EPYC)."]}}